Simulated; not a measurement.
{"formula": "C16H8F6O6S2", "space_group": "P-1", "property": "electric field gradients and quadrupole couplings", "method": {"name": "r²SCAN+rVV10", "program": "dft", "known_error": "In our tests on 74 crystals, 83 quadrupole couplings of various elements lay typically 10% from the measured ones, and within 25% four times in five, though small ones can be far off."}, "notes": ["The gradients are for atoms at rest. Vzz is the tensor's principal value of largest size. A coupling is the size of eQVzz/h, for the isotope's tabulated quadrupole moment Q (Stone, IAEA, INDC(NDS)-0833, 2021). A site's number counts its element's sites in the structure's order.", "Our tests had no ²H. Where water or a CH₃, NH₃ or NH₄ group turns, a measured coupling is an average, and can be far smaller."], "caution": "The crystal's structure or ground state is in some doubt; see the notes after the results.", "structure": {"cell": {"a": 5.689, "b": 8.522, "c": 9.671, "alpha": 68.67, "beta": 73.46, "gamma": 76.16}, "sites": [["C", "2i", 0.0215, 0.2138, 0.1802], ["C", "2i", 0.0544, 0.229, 0.0254], ["C", "2i", 0.1589, 0.2924, 0.2227], ["C", "2i", 0.2247, 0.3238, 0.9195], ["C", "2i", 0.2986, 0.7816, 0.3633], ["C", "2i", 0.3332, 0.3948, 0.1127], ["C", "2i", 0.3686, 0.4135, 0.9544], ["C", "2i", 0.4672, 0.4812, 0.1545], ["H", "2i", 0.0563, 0.8327, 0.0076], ["H", "2i", 0.1154, 0.8611, 0.7364], ["H", "2i", 0.1362, 0.2799, 0.341], ["H", "2i", 0.4424, 0.4633, 0.2742], ["O", "2i", 0.2518, 0.347, 0.763], ["O", "2i", 0.2861, 0.2396, 0.5589], ["O", "2i", 0.3501, 0.0327, 0.8109], ["S", "2i", 0.369, 0.1942, 0.6961], ["F", "2i", 0.1792, 0.8914, 0.4377], ["F", "2i", 0.2088, 0.8149, 0.2411], ["F", "2i", 0.2705, 0.6244, 0.4546]], "relaxed_in": "r²SCAN+rVV10", "starting_structure": "a measured one from the Crystallography Open Database"}, "values": {"sites": {"C1": {"Vzz_1e21_V_per_m2": 2.85, "asymmetry": 0.34}, "C2": {"Vzz_1e21_V_per_m2": 2.74, "asymmetry": 0.07}, "C3": {"Vzz_1e21_V_per_m2": 2.96, "asymmetry": 0.3}, "C4": {"Vzz_1e21_V_per_m2": 4.5, "asymmetry": 0.72}, "C5": {"Vzz_1e21_V_per_m2": -2.99, "asymmetry": 0.02}, "C6": {"Vzz_1e21_V_per_m2": 2.79, "asymmetry": 0.3}, "C7": {"Vzz_1e21_V_per_m2": 2.32, "asymmetry": 0.37}, "C8": {"Vzz_1e21_V_per_m2": 2.6, "asymmetry": 0.05}, "H1": {"Vzz_1e21_V_per_m2": 2.89, "asymmetry": 0.06, "isotope": "2H", "quadrupole_coupling_size_MHz": 0.199, "highest_NQR_line_MHz": 0.153}, "H2": {"Vzz_1e21_V_per_m2": 2.9, "asymmetry": 0.05, "isotope": "2H", "quadrupole_coupling_size_MHz": 0.2, "highest_NQR_line_MHz": 0.153}, "H3": {"Vzz_1e21_V_per_m2": 2.87, "asymmetry": 0.07, "isotope": "2H", "quadrupole_coupling_size_MHz": 0.198, "highest_NQR_line_MHz": 0.152}, "H4": {"Vzz_1e21_V_per_m2": 2.86, "asymmetry": 0.07, "isotope": "2H", "quadrupole_coupling_size_MHz": 0.198, "highest_NQR_line_MHz": 0.152}, "O1": {"Vzz_1e21_V_per_m2": 16.8, "asymmetry": 0.71, "Vzz_axis": "at 34° to its shortest bond (to C)", "isotope": "17O", "quadrupole_coupling_size_MHz": 10.4, "highest_NQR_line_MHz": 2.89}, "O2": {"Vzz_1e21_V_per_m2": 11.2, "asymmetry": 0.06, "Vzz_axis": "towards a neighbouring S", "isotope": "17O", "quadrupole_coupling_size_MHz": 6.96, "highest_NQR_line_MHz": 2.09}, "O3": {"Vzz_1e21_V_per_m2": 10.8, "asymmetry": 0.1, "Vzz_axis": "towards a neighbouring S", "isotope": "17O", "quadrupole_coupling_size_MHz": 6.67, "highest_NQR_line_MHz": 2.0}, "S": {"Vzz_1e21_V_per_m2": 6.61, "asymmetry": 0.54, "isotope": "33S", "quadrupole_coupling_size_MHz": 11.1, "highest_NQR_line_MHz": 5.81}, "F1": {"Vzz_1e21_V_per_m2": 27.7, "asymmetry": 0.03}, "F2": {"Vzz_1e21_V_per_m2": 27.7, "asymmetry": 0.03}, "F3": {"Vzz_1e21_V_per_m2": 27.6, "asymmetry": 0.02}}}, "ground_state": {"method": "r²SCAN+rVV10", "program": "dft", "energy_above_hull_meV_per_atom": 304, "magnetic_order": "none"}, "notes_on_the_results": {"notes": ["By Löwdin's projections, O1's p orbital along the axis of Vzz holds 1.31 electrons, and the two across it 1.75 each on average; O2's p orbital along the axis of Vzz holds 1.46 electrons, and the two across it 1.73 each on average; O3's p orbital along the axis of Vzz holds 1.46 electrons, and the two across it 1.72 each on average. These counts move charge from anions to cations, so they compare only between sites with like neighbours, and to about 0.03 electron. In our tests such counts followed large changes of a gradient, but not always those of about 10%.", "The remaining notes are on the crystal's structure and ground state.", "In our tests on crystals of molecules, so narrow a gap in r²SCAN+rVV10 was typically 25 to 40% narrower than HSE06's, which may itself be too narrow."]}, "run_times": {"this_property": ["r²SCAN+rVV10 single point with electric field gradients (38 atoms, 112 k-points): 20 s on 16 vCPUs (AMD EPYC).", "r²SCAN+rVV10 single point (38 atoms, 112 k-points): 29 s on 16 vCPUs (AMD EPYC).", "Together these used 13 vCPU-minutes."]}}